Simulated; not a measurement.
{"material": "amorphous Hf₀.₇Al₀.₃O₁.₁₃N₀.₄₈ on monolayer MoTe₂", "family": "amorphous insulators on monolayer channels", "design": {"channel": "MoTe2", "host": "Hf", "guest": "Al", "share": 0.3, "nitrogen": 0.3}, "what": "band alignment of amorphous Hf₀.₇Al₀.₃O₁.₁₃N₀.₄₈ and monolayer MoTe₂, as the mean of 16 stacks", "method": "A stack is periodic, with one perfect trigonal prismatic sheet of 12 formula units between the two faces of a film of the insulator. The film was melted and quenched alone by the learned potential PET-MAD, with every mass set to 25 u, and four hydrogens on each face, which extra anions balance (two H₂O in an oxide). Restraints kept it within 21 Å, the anions apart, and each hydrogen on an anion near its face. That potential, with D3's dispersion, laid the sheet on the film and set the stack's height. Then r²SCAN+rVV10 relaxed its atoms for up to about eight steps at Γ, and r²SCAN at one other k-point lined up the sheet and the film's middle by the potentials at their atoms. The insulator's edges are medians over 6 cells of the glass alone, which PET-MAD quenched and r²SCAN relaxed. They are from PBE0 with 1/ε∞ of exact exchange, in one snapshot of PET-MAD's zero-point and 300 K vibrations. The sheet is cut from the 2H crystal, as r²SCAN+rVV10 relaxes that. Its edges are the free sheet's in HSE06, each moved as spin–orbit coupling moves r²SCAN's. The code is our DFT code, but for the crystal, the spin–orbit shifts and the glass's ε∞, which are VASP's. The optical permittivity is from r²SCAN in VASP.", "check_against_measurements": {"summary": "This method failed its check, against 20 barriers for holes by photoemission on MoS₂ and WS₂ of one or more layers. A change of insulator was 1.31 eV off (root mean square), where 0.5 was allowed and predicting no change gives 1.28. The values were 1.0 eV off, and the worst, one each of TiO₂ and ZnO, 2.5 eV. Three changes of channel on silica were 0.95 eV off, against 0.57. Six conduction edges by internal photoemission were from 0.4 eV too low to 1.4 eV too high. These figures are from before hydrogen was tethered to the anions in the melt. The channel's gap, which the barrier for electrons subtracts, is unchecked, as are the density, the permittivity and the bonds.", "properties": {}}, "caveats": ["The barriers rest on the dipoles of the film's faces, which the potential and the assumed amount of hydrogen set, and the standard errors leave that out. The potential feels no long-range field, and nothing keeps a film unpolarised. So a stack's barriers are for the film's middle, between faces whose own can differ by 2 eV. An insulator that is grown on a sheet may meet it quite differently, and its screening of the sheet's gap isn't included.", "A stack has a gap if r²SCAN gives it over 0.3 eV at its one k-point. The others are averaged in, and the mean is unsound if they are the majority.", "By our own rule, a cell is partly crystallised if its cations' strongest Bragg peak is over half a perfect crystal's. Glassy ones have 0.15 to 0.4 of it, and some lie between.", "The hybrid's gaps of these glasses can miss those of real films by about 2 eV either way. Silica's is 9.9 eV against a measured 8.9 (Afanas'ev and Stesmans, 2000).", "The quick quench leaves defects in some films, such as molecules of water, or silicon with under four anions."], "percent_of_stacks_with_a_gap": 100.0, "channel_gap_ev": 1.373, "values": {"electron_barrier_ev": 1.468, "hole_barrier_ev": 1.733, "insulator_gap_ev": 4.575, "density_g_cm3": 8.001, "optical_permittivity": 4.617}, "standard_errors_of_sampling": {"electron_barrier_ev": 0.112, "hole_barrier_ev": 0.084, "insulator_gap_ev": 0.123, "density_g_cm3": 0.078, "optical_permittivity": 0.053}, "standard_deviation_between_stacks_ev": 0.247, "with_the_glass_edges_from": {"r2scan": {"electron_barrier_ev": 1.039, "hole_barrier_ev": 1.072}, "hse06": {"electron_barrier_ev": 1.333, "hole_barrier_ev": 1.62}, "dielectric_dependent_pbe0_at_rest": {"electron_barrier_ev": 1.603, "hole_barrier_ev": 1.846}}, "partly_crystallised_but_counted_with_the_rest": {"stacks": "0 of 16", "cells_of_the_glass": "0 of 6"}, "estimate_for_four_sheets": {"how": "No such stack was calculated. Four free sheets' edges are placed by the potentials at their outermost sheet's atoms, in the monolayer's line-up. They are from a 6×6 k-mesh, which can widen the gap by about 0.1 eV.", "electron_barrier_ev": 1.488, "hole_barrier_ev": 1.726, "channel_gap_ev": 1.36}, "definitions": "The barrier for holes is the channel's valence edge less the insulator's, and that for electrons is the insulator's conduction edge less the channel's. By our own rule, the glass's valence edge passes over one filled level for every 20 anions, which in oxides usually puts it 0.2 to 0.7 eV under the highest, and with nitrogen can put it further. Its conduction edge passes over up to as many empty levels that are spread over fewer than ten atoms.", "run_times": ["r²SCAN and HSE06 on the channel in our DFT code, 2 runs (3 to 12 atoms): 17 to 235 s each on 16 vCPUs (AMD EPYC, Intel Xeon).", "melt, quench and vibrations of the glass with PET-MAD, 6 runs (107 atoms): 2,194 to 2,642 s each on 4 vCPUs (AMD EPYC).", "r²SCAN relaxation of the glass in our DFT code, 6 runs (107 atoms): 105 to 337 s each on 16 vCPUs (AMD EPYC, Intel Xeon).", "levels of the glass in our DFT code, once with HSE06 and twice with dielectric-dependent PBE0, 6 runs (107 atoms): 525 to 742 s each on 16 vCPUs (AMD EPYC, Intel Xeon).", "melt and quench of the film with PET-MAD, 16 runs (160 atoms): 1,606 to 3,348 s each on 4 vCPUs (AMD EPYC, Intel Xeon).", "relaxation of the sheet on the film with PET-MAD and D3, 16 runs (196 atoms): 418 to 802 s each on 4 vCPUs (AMD EPYC, Intel Xeon).", "r²SCAN+rVV10 relaxation of the stack in our DFT code, 16 runs (196 atoms): 125 to 817 s each on 16 vCPUs (AMD EPYC, Intel Xeon)."]}